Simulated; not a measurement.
{"series": "ZnF2*, on the clean faces of conductors", "what_changes": "the face", "about": "These values are gathered from the members' own records, and the series may have further members that aren't given here. A pair of members is compared in the methods that have both. The methods disagree on it if two put it in opposite orders, each by more than any stated margin, and it's otherwise too close to tell if one is within that margin. Signs are counted likewise. A percentage is null where the mean size is within the margin. Agreement between methods doesn't show that they're right.", "quantities": [{"quantity": "the energy of ZnF2(g) → ZnF2*, in eV", "methods_and_checks": ["Plane-wave PAW DFT. rev-vdW-DF2 made the structures and vibrations, from starts that learned potentials proposed, and r²SCAN+rVV10, optB88-vdW and RPBE are single points on those structures. optB88-vdW is close kin to rev-vdW-DF2, so their agreement shows little, and RPBE has no dispersion, so it binds large fragments too weakly. A star marks what is adsorbed. Each fragment is alone in its cell on a clean face, where a film that grows is crowded and rough. Energies are electronic, with no zero-point energy unless they say so. Against 9 binding energies of H, O and small molecules on Ru, Rh and Ir, derived from measurements, the mean absolute error was 0.33 eV (29% of the mean size) in rev-vdW-DF2, 0.49 (43%) in r²SCAN+rVV10, 0.33 (29%) in optB88-vdW and 0.29 (25%) in RPBE. In rev-vdW-DF2, all of them were too strong. RPBE's error is mostly that of NH₃ and two alkanes, which it binds too weakly or not at all. In rev-vdW-DF2, 7 differences between them of over 0.2 eV (0.61 on average) were 25% off, and 100% had the right sign. So rev-vdW-DF2 missed our pass mark (0.2 eV and 25%, with differences under 50% off and 85% right in sign). Trends between faces are barely tested. No measured case had a halogen, a precursor or a large ligand, or was on Mo or a compound. In all 26 whole reactions that were checked against tabulated enthalpies (of metal halides, carbonyls and RuO₄), all four methods put the way from the gaseous precursor to the film too far uphill, by a mean 1.6 to 1.9 eV a molecule (47% to 57% of the mean size). Their spread doesn't show this error, and how it's shared among the steps is unknown."], "members": [{"member": "Ir(111)", "rev-vdW-DF2": -1.35, "r²SCAN+rVV10": -1.75, "optB88-vdW": -1.39, "RPBE": -0.7}, {"member": "Mo(110)", "note": "In DFT 2 of its 3 starts didn't stay whole, and the lowest of those became Zn* + 2 F*, so this minimum may be a high and short-lived one, whose energy is no guide to how strongly the face binds it.", "rev-vdW-DF2": -2.71, "r²SCAN+rVV10": -3.01, "optB88-vdW": -2.8, "RPBE": -1.88}, {"member": "Pt(111)", "rev-vdW-DF2": -1.07, "r²SCAN+rVV10": -1.49, "optB88-vdW": -1.12, "RPBE": -0.42}, {"member": "Rh(111)", "note": "In DFT 1 of its 5 starts didn't stay whole, and the lowest of those became ZnF* + F*, so this minimum may be a high and short-lived one, whose energy is no guide to how strongly the face binds it.", "rev-vdW-DF2": -1.3, "r²SCAN+rVV10": -1.68, "optB88-vdW": -1.36, "RPBE": -0.68}, {"member": "Ru(0001)", "rev-vdW-DF2": -1.83, "r²SCAN+rVV10": -2.29, "optB88-vdW": -1.88, "RPBE": -0.94}, {"member": "W(110)", "note": "In DFT 2 of its 3 starts didn't stay whole, and the lowest of those became ZnF* + F*, so this minimum may be a high and short-lived one, whose energy is no guide to how strongly the face binds it.", "rev-vdW-DF2": -2.67, "r²SCAN+rVV10": -2.94, "optB88-vdW": -2.75, "RPBE": -1.87}], "agreement": {"margin": 0.05, "all methods but RPBE": {"on_each_member's_sign": {"agree": 6, "disagree": 0}, "on_each_pair's_order": {"agree": 13, "disagree": 0, "too_close_to_tell": 2}}, "all methods": {"on_each_member's_sign": {"agree": 6, "disagree": 0}, "on_each_pair's_order": {"agree": 13, "disagree": 0, "too_close_to_tell": 2}}, "r²SCAN+rVV10 against rev-vdW-DF2": {"on_each_member's_sign": {"agree": 6, "disagree": 0}, "on_each_pair's_order": {"agree": 13, "disagree": 0, "too_close_to_tell": 2}, "mean_difference": -0.372, "mean_absolute_difference_as_percent_of_the_mean_size": 20.4, "mean_absolute_difference_in_changes_between_members_as_percent_of_their_mean_size": 10.4}, "optB88-vdW against rev-vdW-DF2": {"on_each_member's_sign": {"agree": 6, "disagree": 0}, "on_each_pair's_order": {"agree": 13, "disagree": 0, "too_close_to_tell": 2}, "mean_difference": -0.0617, "mean_absolute_difference_as_percent_of_the_mean_size": 3.4, "mean_absolute_difference_in_changes_between_members_as_percent_of_their_mean_size": 2.7}, "RPBE against rev-vdW-DF2": {"on_each_member's_sign": {"agree": 6, "disagree": 0}, "on_each_pair's_order": {"agree": 13, "disagree": 0, "too_close_to_tell": 2}, "mean_difference": 0.74, "mean_absolute_difference_as_percent_of_the_mean_size": 40.6, "mean_absolute_difference_in_changes_between_members_as_percent_of_their_mean_size": 15.9}}}]}